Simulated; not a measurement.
{"material": "amorphous SiO₂/largely crystalline HfO₂ with an oxide layer of 75% Tl and 25% Sc", "family": "dipole layers between amorphous silica and largely crystalline hafnia", "design": {"dopant": "Sc", "codopant": "Tl", "share": 75}, "added_cations_1e14_per_cm2": {"Sc": 1.81, "Tl": 5.44}, "method": "Learned potentials made this structure. NEP89 quenched the two films, and PET-MAD relaxed them, and then, with every mass set to 25 u, melted the middle of the stack at 5000 K, held it at 3200 K for 4.5 ps, cooled it to 1400 K in 9 ps and then to 100 K, and relaxed it. r²SCAN at 500 eV (PAW, Γ point, dipole correction) then relaxed it for up to 12 steps, towards 0.12 eV/Å. Atoms tagged 0 stayed where the potentials put them, and those tagged 2 moved as one body. The undoped stacks' and crystalline oxides' values were calculated beforehand in the DFT code, with the same PAW files. A threshold shift is the vacuum step of a blank, which is the same stack with a layer of HfO₂, less this stack's.", "check_against_measurements": "This method missed its check: for six elements, differences between mean shifts were 0.32 V off, where 0.25 was allowed and predicting no change gives 0.44. That supports a large change's direction, and not its size. The other quantities are unchecked. Measured with Sc alone, in other stacks: −0.05 V for a whole film of its oxide, with fixed charge taken out (Adachi et al., ECS Transactions 11(4), 157, 2007). No measured shift was compared for Tl.", "limits": "There is no silicon channel, gate metal or fixed charge, and the layer was put at the interface by hand. The potentials have no explicit long-range electrostatics. PET-MAD's energies favour large dipoles more than r²SCAN's do, so it probably exaggerates differences between layers. The slab's free faces can set its gap. The melt's height is fixed by an assumed volume for each oxide, which the added thickness mostly repeats.", "note": "This is one small glass. Its step scatters from glass to glass by 0.6 to 1.2 V, depending on the layer, so only the mean of many is a prediction. A state's shares are as the DFT code divides it among the atoms, and another division would give other shares.", "zero_of_the_shifts": "The blank only adds HfO₂ to HfO₂, which should shift nothing, yet its vacuum step lies 0.26 ± 0.05 V from that of the stack with no layer, for an unknown cause. So the zero of these shifts is unsure by about that much, and those from the blank were mostly more negative than the measured ones.", "threshold_shift_of_all_cells_V": {"mean": -1.043, "standard_error": 0.072, "cells": 125, "mean_from_the_stack_with_no_layer": -0.776}, "r2SCAN": {"vacuum_step_hafnia_less_silica_eV": -0.875, "slab_gap_eV": 3.236, "highest_filled_state_shares": {"Si": 0.03, "O": 0.68, "Hf": 0.01, "Tl": 0.28, "Sc": 0.01}, "lowest_empty_state_shares": {"Si": 0.01, "O": 0.28, "Hf": 0.02, "Tl": 0.67, "Sc": 0.01}, "threshold_shift_V": -0.742, "largest_force_left_eV_per_angstrom": 0.1, "dopants": {"Sc": {"effective_coordination_number": 4.6, "oxygen_bond_angstrom": 2.056, "share_of_its_oxygens_on_Si": 0.7, "share_of_its_oxygens_on_Hf": 0.5}, "Tl": {"effective_coordination_number": 2.95, "oxygen_bond_angstrom": 2.612, "share_of_its_oxygens_on_Si": 0.5, "share_of_its_oxygens_on_Hf": 0.5}}, "Si_O_Si_bridges": 42, "oxygens_on_one_Si": 11, "O_O_bonds": 0}, "structure_from_the_learned_potentials": {"cell_angstrom": [10.5, 10.5, 29.0], "elements": "Si O Si O O O O O O Si O O O O Si Si O Si O Si O O O O Si O Si Si O O Si O O Si Si Si O O O Si O Si O O O Si Si Si Si O O O O O O O O O O O Si Si O O Si O O Si O O O O Hf O O O O O O O O O O O Hf Hf Hf O Hf O O O O O Hf Hf O O Hf O Hf O O O Hf O O O O Hf Hf O O Hf O O O O Hf Hf O O Hf Hf O O Hf O O Hf O O O Hf Hf O O O Hf O Hf O Hf O O O O O Tl Tl Tl Tl O Sc Tl Tl O Sc", "tags": "11101010110010101110000110000110000010011010110111100110111000100001110011112122211211121222111221212222121122212221211121121112211112211221222211111111111111", "positions_angstrom": [[4.661, 10.049, 11.296], [10.426, 0.688, 10.106], [6.62, 1.386, 16.411], [9.895, 1.526, 6.133], [6.314, 2.37, 12.282], [2.95, 8.216, 5.41], [5.592, 9.904, 12.587], [3.954, 6.67, 8.835], [10.206, 3.693, 12.123], [10.157, 2.206, 12.806], [7.539, 0.433, 5.364], [5.524, 9.154, 5.336], [7.462, 10.48, 16.708], [8.316, 4.594, 7.776], [9.216, 0.072, 10.995], [4.426, 3.384, 8.658], [3.658, 2.265, 12.376], [7.084, 5.002, 8.711], [1.986, 2.15, 10.416], [0.412, 2.685, 6.676], [1.203, 8.597, 7.322], [1.874, 0.763, 8.3], [1.94, 2.366, 6.259], [9.264, 6.361, 11.68], [10.043, 7.711, 11.214], [10.326, 4.081, 6.111], [7.068, 9.426, 5.806], [8.041, 10.284, 8.405], [0.317, 2.795, 8.304], [4.97, 8.848, 10.216], [2.43, 1.368, 11.783], [9.375, 7.399, 7.356], [2.1, 6.208, 6.905], [9.219, 7.242, 5.738], [4.06, 9.236, 6.065], [2.875, 1.327, 7.11], [1.105, 1.424, 12.717], [3.12, 4.274, 8.33], [8.546, 5.795, 5.413], [9.435, 5.09, 12.736], [8.394, 10.436, 14.346], [1.636, 7.568, 6.132], [9.446, 9.146, 11.74], [5.764, 4.244, 8.305], [7.15, 6.011, 9.846], [5.018, 2.29, 11.396], [8.265, 1.59, 6.241], [3.963, 8.279, 9.074], [2.24, 7.084, 10.793], [4.669, 3.377, 10.256], [7.916, 10.329, 10.015], [0.289, 7.352, 5.206], [3.415, 0.221, 6.066], [1.034, 7.531, 11.8], [2.529, 8.427, 9.831], [9.588, 9.929, 8.07], [10.321, 5.516, 14.03], [5.014, 0.92, 10.491], [8.982, 1.25, 12.098], [7.849, 1.303, 7.82], [10.303, 8.498, 8.119], [2.657, 5.803, 8.379], [1.654, 6.014, 9.642], [7.112, 9.356, 7.438], [8.732, 4.411, 6.232], [4.313, 8.902, 7.616], [8.168, 8.371, 5.204], [0.948, 1.637, 9.289], [3.048, 10.35, 11.699], [10.192, 7.951, 9.623], [4.19, 2.051, 7.756], [7.878, 3.098, 5.74], [4.098, 10.175, 17.964], [0.018, 4.078, 16.484], [0.957, 3.21, 19.33], [6.224, 6.577, 17.95], [0.693, 4.367, 23.795], [2.687, 8.787, 18.314], [4.195, 4.368, 23.795], [0.694, 9.617, 23.795], [9.446, 1.958, 21.786], [4.207, 0.708, 20.063], [5.785, 9.231, 18.677], [7.695, 9.616, 23.794], [7.748, 10.046, 18.676], [9.354, 0.748, 15.783], [6.031, 7.438, 19.685], [4.196, 9.616, 23.795], [2.517, 2.047, 19.715], [5.945, 9.934, 21.975], [5.943, 1.96, 21.786], [9.446, 9.933, 21.974], [5.617, 1.374, 17.746], [9.379, 8.973, 18.204], [0.44, 4.845, 18.183], [2.444, 8.466, 23.366], [4.191, 7.176, 23.733], [9.592, 0.965, 18.076], [9.446, 3.216, 23.368], [6.479, 3.71, 18.685], [4.195, 5.801, 22.265], [7.697, 4.367, 23.796], [7.697, 7.175, 23.736], [4.196, 1.926, 23.742], [9.486, 7.486, 19.695], [2.444, 4.685, 21.977], [0.737, 8.518, 19.779], [4.206, 6.588, 20.088], [9.446, 4.68, 21.973], [5.945, 3.216, 23.369], [9.446, 8.465, 23.366], [7.684, 1.1, 20.009], [0.695, 7.174, 23.739], [4.196, 0.554, 22.27], [2.439, 7.212, 21.782], [3.986, 3.322, 19.694], [0.696, 1.926, 23.741], [0.712, 0.746, 20.13], [7.668, 5.149, 18.16], [2.32, 7.132, 19.526], [2.447, 1.964, 21.787], [7.767, 8.615, 20.098], [9.637, 2.172, 19.662], [2.445, 3.218, 23.37], [0.482, 10.113, 16.268], [2.08, 5.961, 17.972], [0.75, 10.01, 18.33], [5.946, 4.684, 21.977], [5.946, 7.209, 21.783], [5.663, 2.314, 19.666], [7.671, 6.097, 20.11], [9.481, 6.314, 18.051], [2.396, 0.914, 18.056], [7.696, 0.551, 22.268], [0.694, 5.803, 22.266], [5.803, 1.421, 15.041], [7.686, 5.236, 16.167], [7.695, 1.925, 23.737], [0.696, 0.553, 22.269], [0.616, 6.001, 20.158], [7.697, 5.8, 22.266], [9.448, 7.209, 21.784], [5.945, 8.466, 23.365], [2.446, 9.937, 21.978], [3.381, 6.504, 11.723], [3.964, 10.007, 16.071], [8.079, 4.559, 13.383], [9.101, 3.894, 18.986], [2.311, 5.213, 13.682], [2.332, 8.559, 15.209], [5.4, 5.968, 15.747], [5.923, 6.41, 12.017], [9.871, 2.246, 14.399], [6.808, 0.758, 13.403], [9.166, 7.5, 15.483], [3.262, 1.754, 15.272], [7.928, 2.364, 16.243], [8.964, 4.056, 15.228]]}, "structure_after_r2SCAN": {"cell_angstrom": [10.5, 10.5, 29.0], "elements": "Si O Si O O O O O O Si O O O O Si Si O Si O Si O O O O Si O Si Si O O Si O O Si Si Si O O O Si O Si O O O Si Si Si Si O O O O O O O O O O O Si Si O O Si O O Si O O O O Hf O O O O O O O O O O O Hf Hf Hf O Hf O O O O O Hf Hf O O Hf O Hf O O O Hf O O O O Hf Hf O O Hf O O O O Hf Hf O O Hf Hf O O Hf O O Hf O O O Hf Hf O O O Hf O Hf O Hf O O O O O Tl Tl Tl Tl O Sc Tl Tl O Sc", "tags": "11101010110010101110000110000110000010011010110111100110111000100001110011112122211211121222111221212222121122212221211121121112211112211221222211111111111111", "positions_angstrom": [[4.512, 10.098, 11.354], [10.401, 0.719, 10.119], [6.305, 1.946, 16.445], [9.895, 1.526, 6.133], [6.237, 2.414, 12.296], [2.95, 8.216, 5.41], [5.414, 9.975, 12.675], [3.954, 6.67, 8.835], [9.988, 3.821, 12.116], [10.014, 2.372, 12.866], [7.539, 0.433, 5.364], [5.524, 9.154, 5.336], [7.125, 11.058, 16.826], [8.316, 4.594, 7.776], [9.179, 0.15, 11.023], [4.426, 3.384, 8.658], [3.582, 2.337, 12.404], [7.058, 5.081, 8.643], [1.935, 2.199, 10.43], [0.412, 2.685, 6.676], [1.203, 8.597, 7.322], [1.874, 0.763, 8.3], [1.94, 2.366, 6.259], [9.14, 6.468, 11.614], [9.992, 7.78, 11.208], [10.326, 4.081, 6.111], [7.068, 9.426, 5.806], [8.041, 10.284, 8.405], [0.317, 2.795, 8.304], [4.873, 8.909, 10.261], [2.318, 1.47, 11.839], [9.375, 7.399, 7.356], [2.1, 6.208, 6.905], [9.219, 7.242, 5.738], [4.06, 9.236, 6.065], [2.875, 1.327, 7.11], [1.004, 1.641, 12.792], [3.12, 4.274, 8.33], [8.546, 5.795, 5.413], [9.291, 5.24, 12.714], [8.178, 10.688, 14.514], [1.636, 7.568, 6.132], [9.438, 9.221, 11.76], [5.764, 4.244, 8.305], [7.079, 6.223, 9.648], [4.934, 2.333, 11.42], [8.265, 1.59, 6.241], [3.934, 8.288, 9.083], [2.188, 7.094, 10.788], [4.642, 3.404, 10.256], [7.902, 10.364, 10.018], [0.289, 7.352, 5.206], [3.415, 0.221, 6.066], [0.973, 7.531, 11.792], [2.479, 8.425, 9.802], [9.588, 9.929, 8.07], [10.188, 5.721, 13.976], [4.898, 0.952, 10.541], [8.945, 1.32, 12.132], [7.849, 1.303, 7.82], [10.303, 8.498, 8.119], [2.657, 5.803, 8.379], [1.64, 6.015, 9.63], [7.112, 9.356, 7.438], [8.732, 4.411, 6.232], [4.313, 8.902, 7.616], [8.168, 8.371, 5.204], [0.938, 1.641, 9.293], [2.897, 10.431, 11.74], [10.181, 7.989, 9.626], [4.19, 2.051, 7.756], [7.878, 3.098, 5.74], [3.722, 10.944, 18.094], [-0.301, 4.768, 16.566], [0.588, 3.981, 19.409], [5.914, 7.346, 17.978], [0.316, 5.185, 23.892], [2.342, 9.549, 18.48], [3.817, 5.185, 23.892], [0.317, 10.434, 23.893], [9.069, 2.776, 21.883], [3.843, 1.494, 20.151], [5.385, 9.967, 18.818], [7.317, 10.433, 23.892], [7.359, 10.776, 18.827], [9.044, 1.193, 15.905], [5.66, 8.154, 19.757], [3.818, 10.433, 23.892], [2.151, 2.839, 19.811], [5.568, 10.751, 22.073], [5.566, 2.778, 21.883], [9.068, 10.75, 22.072], [5.308, 2.072, 17.783], [9.001, 9.726, 18.359], [0.07, 5.598, 18.254], [2.066, 9.283, 23.463], [3.814, 7.993, 23.83], [9.24, 1.693, 18.168], [9.068, 4.034, 23.465], [6.155, 4.429, 18.739], [3.818, 6.618, 22.362], [7.319, 5.184, 23.893], [7.32, 7.992, 23.833], [3.819, 2.744, 23.839], [9.098, 8.219, 19.784], [2.067, 5.502, 22.074], [0.361, 9.268, 19.911], [3.835, 7.322, 20.187], [9.068, 5.498, 22.07], [5.568, 4.033, 23.466], [9.068, 9.282, 23.464], [7.314, 1.871, 20.114], [0.317, 7.992, 23.837], [3.819, 1.371, 22.367], [2.062, 8.029, 21.879], [3.638, 4.082, 19.727], [0.318, 2.743, 23.838], [0.342, 1.534, 20.242], [7.309, 5.884, 18.17], [1.945, 7.885, 19.634], [2.069, 2.781, 21.884], [7.374, 9.356, 20.222], [9.266, 2.934, 19.735], [2.067, 4.035, 23.467], [0.189, 10.682, 16.443], [1.674, 6.775, 18.041], [0.4, 10.749, 18.499], [5.569, 5.501, 22.074], [5.568, 8.026, 21.881], [5.31, 3.071, 19.733], [7.3, 6.839, 20.177], [9.11, 7.063, 18.108], [2.025, 1.67, 18.176], [7.319, 1.368, 22.365], [0.317, 6.62, 22.363], [5.546, 1.797, 15.047], [7.441, 5.842, 16.164], [7.318, 2.742, 23.835], [0.319, 1.371, 22.366], [0.234, 6.764, 20.249], [7.32, 6.618, 22.363], [9.071, 8.026, 21.881], [5.567, 9.283, 23.462], [2.069, 10.754, 22.075], [3.339, 6.576, 11.735], [3.565, 10.715, 16.198], [7.897, 4.844, 13.386], [8.74, 4.651, 19.05], [2.138, 5.85, 13.965], [2.053, 9.082, 15.542], [5.46, 7.224, 15.589], [5.888, 6.505, 11.906], [9.651, 2.549, 14.443], [6.569, 0.885, 13.536], [9.193, 7.902, 15.436], [3.051, 2.42, 15.265], [7.617, 2.901, 16.224], [8.685, 4.515, 15.285]]}, "run_times": ["melt and quench of 2 cells with the learned potential PET-MAD, 64 runs (158 atoms): 2,250 to 5,019 s each on 4 vCPUs (AMD EPYC, Intel Xeon).", "r²SCAN relaxation, 125 runs (158 atoms): 89 to 966 s each on 16 vCPUs (AMD EPYC, Intel Xeon).", "HSE06 single point, 4 runs (158 atoms): 521 to 695 s each on 16 vCPUs (AMD EPYC, Intel Xeon)."]}